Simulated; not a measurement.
{"formula": "CaTiS3", "space_group": "Pnma", "property": "orbital make-up of the electronic states", "method": {"name": "r²SCAN, with Löwdin's projections of the states", "program": "our DFT code", "known_error": "In our tests on 61 crystals, our DFT code and VASP agreed within 0.05 eV on a centre and 1 point on a share nine times in ten, but another choice of orbitals often changes a share by 10 to 60% of itself, and typically moves a centre by 0.1 eV, or by 0.3 for an early metal's d and 0.7 for a metal's p."}, "notes": ["Our DFT code projects the states on free atoms' orbitals, made orthogonal by Löwdin's method, and our own script averages over energy, so counts and shares are approximate.", "A shell's centre is the mean energy of the middle 80% of its filled states, over all its element's atoms, and its marks are the means around their 10% and 90% points. Its count includes its share of the bonds, so a formally empty shell has one too.", "Energies are from the valence-band top, and states are counted down to −17 eV. A shell may have gaps between its marks, so its centre is a mean and needn't be a level. Weight in a distant band can pull a mark far out, and the centre too.", "The shares of the highest filled and the lowest empty state are means over any states that are degenerate with them. Those within 0.3 eV can differ, since a flatter band nearby can outweigh that state.", "The rest of the states lies in shells that aren't named, such as most elements' outer s, or in no orbital, as between the atoms. Most metals' empty p shells aren't projected on, so their neighbours' counts and shares take in part of that weight.", "The empty d shell of Ca is projected on for the shares, and not for the counts.", "The d shell of Ca is wide enough to take in part of the neighbours' states, so its weight in the filled states can be too high."], "values": {"filled_shells": {"Ti 3d": {"electrons_per_atom": 2.6, "centre_eV": null, "lower_mark_eV": null, "upper_mark_eV": -1.1}, "S 3p": {"electrons_per_atom": 4.9, "centre_eV": -2.43, "lower_mark_eV": -4.2, "upper_mark_eV": -0.8}}, "shares_within_0.3_eV_of_the_valence_band_top_percent": {"S 3p": 89, "Ti 3d": 8, "Ca 3d": 1, "the rest": 2}, "shares_within_0.3_eV_of_the_conduction_band_bottom_percent": {"Ti 3d": 87, "S 3p": 9, "Ca 3d": 1, "the rest": 3}, "shares_of_the_highest_filled_state_percent": {"S 3p": 98, "Ca 3d": 1, "the rest": 1}, "shares_of_the_lowest_empty_state_percent": {"Ti 3d": 96, "Ca 3d": 2, "the rest": 2}}, "structure": {"cell": {"a": 6.78, "b": 9.247, "c": 6.36}, "sites": [["Ca", "4c", 0.0926, 0.25, 0.4681], ["Ti", "4a", 0, 0, 0], ["S", "4c", 0.4818, 0.25, 0.6086], ["S", "8d", 0.192, 0.5535, 0.6859]], "relaxed_in": "r²SCAN", "starting_structure": "a calculated one from the Alexandria database"}, "ground_state": {"method": "r²SCAN", "program": "our DFT code", "energy_above_hull_meV_per_atom": 66, "magnetic_order": "none"}, "notes_on_the_results": {"notes": ["Part of Ti 3d lies far down, among the s bands, which pull its lower mark down to −7.4 eV, and can pull its centre too, which comes out at −2.94 eV, so neither is given as a value.", "The remaining notes are on the crystal's structure and ground state.", "At its size, the gap in r²SCAN is typically 20 to 40% too narrow, by our tests, and can be under half the real one."]}, "run_times": {"this_property": ["Our DFT code, r²SCAN single point with density of states, 2 runs (20 atoms, 100 k-points, 432-point k-mesh for the density of states): 32 to 39 s each on 16 vCPUs (AMD EPYC).", "Of these, the runs added for the analysis of the shells (methods run: r²SCAN) used 8.5 vCPU-minutes.", "Of these, the runs added for the analysis of the band edges (methods run: r²SCAN) used 10 vCPU-minutes.", "A calculation may also rest on runs that weren't added for it."]}}